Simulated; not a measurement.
{"formula": "BaTi(BO3)2", "space_group": "R-3", "property": "point defect", "of": {"defect": "O vacancy"}, "method": {"name": "HSE06 supercell at one k-point, with the atoms held where r²SCAN left them after a search in PBEsol, and corrected for its size", "program": "VASP 6.6.1, with our DFT code for the band gap and the permittivities, and pydefect 0.10.1 for the correction", "known_error": "Seven anion vacancies' levels were 0.5 eV from measured ones on average."}, "notes": ["Charges from +2 to −2 were calculated, in a supercell of 80 atoms whose images lie 10.1 Å apart. There, at one mean-value k-point, away from Γ, VASP relaxed nine defect structures with PBEsol, and then, with r²SCAN, the best at each charge that the defect held. A relaxation stops, often at its first step in the second functional, once it is predicted to gain under 4 meV more in the first or 8 meV in the second, and that gain is counted. One that runs out of steps may have up to 50 meV left. The size correction (after Kumagai and Oba) uses a static permittivity of 15.0 to 17.6 by axis.", "Only the nearest neighbours are listed, so longer bonds may be left out.", "In such a compound of Ti, HSE06's gap may be too wide as well as too narrow, and the levels' depths err with it.", "The remaining notes are on the crystal's structure and ground state.", "The gap in r²SCAN is typically 20 to 30% too narrow, by our tests."], "caution": "Some of these results are doubtful; see the notes after them.", "structure": {"cell": {"a": 5.039, "c": 16.418}, "sites": [["Ba", "3a", 0, 0, 0], ["Ti", "3b", 0, 0, 0.5], ["B", "6c", 0, 0, 0.2339], ["O", "18f", 0.0239, 0.4671, 0.9035]], "relaxed_in": "r²SCAN", "starting_structure": "a measured one from the Crystallography Open Database"}, "values": {"host_band_gap_eV": 4.24, "stable_charges": [2, 1, 0], "further_charges_may_be_stable": true, "transition_levels": [{"charges": "+2/+1", "above_valence_band_eV": 3.3, "below_conduction_band_eV": 0.94}, {"charges": "+1/0", "above_valence_band_eV": null, "below_conduction_band_eV": null}]}, "ground_state": {"method": "r²SCAN", "program": "our DFT code", "energy_above_hull_meV_per_atom": 0, "magnetic_order": "none"}, "notes_on_the_results": {"notes": ["The perfect crystal gains by a distortion that a defect or a carrier set off in another calculation, so it is probably unstable at 0 K, and these numbers are for the undistorted form.", "VASP then ran HSE06 on three of the defect's structures and on the perfect cell, with the atoms held. Those are the states that were stable in r²SCAN or might become so, and the hybrid hasn't tested any other charge. The valence-band top is the perfect cell's highest level, moved by r²SCAN's step from its k-point to the true top, and the gap of 4.2 eV is HSE06's by our DFT code.", "As the Fermi level rises through the gap, the defect's charge goes from +2 to +1, then 0. (+2/+1) lies 3.30 eV above the valence-band top and 0.94 eV below the conduction-band bottom. (+1/0) isn't settled: at a charge of 0, a further electron may well be held like the one before it, but this method can't show by how much. It isn't known whether the defect can turn negative.", "Counting from the valence-band top, the study from r²SCAN's energies, in the same gap, has (+2/+1) at 3.05 eV; (+1/0) not settled. That study's energy at a charge of +1 isn't plain r²SCAN's, whose self-interaction tends to spread a carrier. The trapped electron's energy is taken from its orbital, as calculated in the same structure without that carrier.", "At a charge of +2, one B atom nearby moves 1.1 Å away from the site, and then has 3 O at 1.33 to 1.45 Å. At a charge of +1, with one unpaired electron and 93% of the atoms' spin on one Ti, one B atom nearby moves 1.1 Å away from the site, and then has 3 O at 1.33 to 1.46 Å.", "With self-interaction taken out, the study in r²SCAN traps an electron 1.19 eV from the conduction-band bottom, at a charge of +1. Methods can differ by half an eV or more on such a carrier, even on one structure.", "These further numbers aren't settled. By HSE06's own states, at +2, +1 and 0, (+1/0) lies 0.24 eV inside the conduction band."]}, "run_times": {"this_property": ["Our DFT code, r²SCAN single point (10 atoms, 81 k-points): 4 s on 4 vCPUs (Intel Xeon 6975P-C).", "Our DFT code, HSE06 single point with band energies (10 atoms, 81 k-points, bands at 1 k-point): 4.9 min on 16 vCPUs (AMD EPYC).", "Our DFT code, r²SCAN single point with band energies (10 atoms, 196 k-points, bands at 4 k-points): 7 s on 4 vCPUs (AMD EPYC).", "Our DFT code, r²SCAN DFPT Γ-point phonons, permittivity and Born charges with their ground state (10 atoms, 162 k-points, further k-points of its own for the field's response): 4 s on one H100 GPU.", "pydefect, finite-size charge corrections, 15 runs: 2 to 4 s each on 4 vCPUs, summing to 41 s.", "Its runs, timed or not, include those on the perfect crystal, and the semilocal search for the defect's structures."]}}